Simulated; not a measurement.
{"formula": "K2CrVN4", "space_group": "I-4", "property": "magnetic ground state among collinear orders", "method": {"name": "r²SCAN", "program": "dft", "known_error": "On metals of V to Ni other than oxides and halides in our tests, it told rightly whether a magnet has a net moment or is an antiferromagnet in 82 of 96, made strong magnets' net moments 14% too large on average, and gave moments to 13 of 22 that have no magnetic order. Its competing phases and elements may have used any of our builds. Put on one zero, their energies agreed within 0.13 meV per atom in nine of ten, but about one magnetic run in fifty ended in another state."}, "notes": ["The moments are spins alone, and a site's is that within a sphere whose radius is about 0.4 of its atom's shortest bond.", "The polarisation is averaged over about 0.1 eV.", "r²SCAN can give a metal moments that are too large, or that the real one lacks, and can choose the wrong order."], "caution": "Some of these results are doubtful; see the notes after them.", "structure": {"cell": {"a": 5.601, "c": 8.053}, "sites": [["K", "2a", 0, 0, 0], ["K", "2c", 0, 0.5, 0.25], ["Cr", "2b", 0, 0, 0.5], ["V", "2d", 0, 0.5, 0.75], ["N", "8g", 0.074, 0.246, 0.6238]], "relaxed_in": "r²SCAN", "starting_structure": "a calculated one from the Open Quantum Materials Database"}, "values": {"magnetic_order": "ferromagnetic", "kind_of_order_is_decided_in_this_method": true, "net_moment_μB_per_formula_unit": 1.0, "magnetisation_T": 0.092, "site_moments_μB": {"Cr": 0.75, "V": 0.32, "N": -0.09}, "spin_polarisation_at_fermi_level_percent": 100, "whole_band_gap_of_the_insulating_spin_eV": 1.44, "list_of_orders": [{"order": "parallel spins", "energy_meV_per_magnetic_atom": 0}, {"order": "spins opposed in 1/4 of the Cr–V pairs at 3.45 Å, half of the Cr–Cr pairs at 5.60 Å, half of the V–V pairs at 5.60 Å and half of the Cr–Cr pairs at 5.65 Å (0.2 μB on V)", "energy_meV_per_magnetic_atom": 77}, {"order": "spins opposed in 1/4 of the Cr–V pairs at 3.45 Å, half of the Cr–Cr pairs at 5.60 Å and half at 5.65 Å (0.6 μB on Cr and 0.2 μB on only half of the V)", "energy_meV_per_magnetic_atom": 90}]}, "ground_state": {"method": "r²SCAN", "program": "dft", "energy_above_hull_meV_per_atom": 21}, "notes_on_the_results": {"notes": ["By their coarse meshes of k-points, the list's energies can be several meV off.", "The pairs that N bridges at over 140° are Cr–N–V at 3.45 Å (153°).", "This is the lowest state found from 15 collinear starts. The list's distances and energies, per Cr, are from rougher runs with fewer k-points, on the structure relaxed from parallel spins. With the two compared states relaxed and with the full k-points, the best other state lies 57 meV per Cr higher. The list leaves out further states, from +101 up.", "The best other state, which lay at +77 meV per Cr in the rougher runs, has relaxed into a structure that differs from the ground state's by a strain of up to 1.8% and shifts of up to 0.39 Å. A start with parallel spins that is relaxed from there reaches no clearly lower form.", "The Cr and V ions lie on a symmetry axis and, by a rough count from the net moment, may have their d level partly filled, and no run started from a Jahn–Teller distortion that alternates from ion to ion. So r²SCAN could have missed a gap that needs such a distortion, or an order of the orbitals or charges.", "It is a half-metal, with its gap in the minority spin.", "Without a U, r²SCAN may turn an insulating nitride with moments into a metal: in our tests HSE06 opened a gap of over 0.3 eV in 12 of 40 such metals."]}}